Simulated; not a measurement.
{"material": "amorphous Ag₁₃P₉Te₇₃Se₅", "family": "selector and phase-change alloys", "design": {"base": "Te", "second": "Ag", "second_percent": 13, "third": "P", "third_percent": 9, "fourth": "Se", "fourth_percent": 5}, "nominal_atomic_percent": {"Ag": 13.0, "P": 9.0, "Se": 5.0, "Te": 73.0}, "method": "One cell of this glass, which learned potentials quenched from the melt and DFT then relaxed. One cell's values scatter about the glass's. The melts were cooled under a load, which was chosen to bring six trial glasses near their measured densities. So fast a quench leaves more disorder than a real glass has, and the composition may really crystallise or unmix. VASP then calculated the cells in r²SCAN+rVV10 at one k-point, without spin. A cell counts as relaxed if no force is over 0.15 eV/Å. A learned potential proposes how the ions follow a strain or a field, and directions in which it slides are pinned. That can leave one cell's modulus a fifth too high. The moduli are Voigt's averages, an upper bound. Neighbours are counted within 0.4 Å of the sum of their covalent radii but not across four-membered rings, and their means are over the atoms. The mean bond length averages each kind of bond's median. The formation energy is from the elements' crystals and molecules, whose runs had their own cutoff and k-meshes, with no correction. The electrons' responses are plain r²SCAN's. The spectrum is of independent electrons on a finer mesh, with the empty bands raised by HSE06's shift. Tauc's line is fitted where α is 100,000 to 400,000 per cm. The index is at 1550 nm, from that spectrum alone. The index leaves out the defects' absorption, below the Tauc gap or under 0.25 eV in r²SCAN. A nearly gapless cell's index can be a fifth from the others'.", "check_against_measurements": {"summary": "Against measurements on chalcogenide films and glasses, this method's mean error, and its root-mean-square error in a change, were: density 3% low and 4% (32 cases, and 1 with no value); Young's modulus 14% low and 20% (32 cases); index 7% high and 11% (18 cases); dielectric constant κ 4% high and 24% (8 cases, and 2 with no value); Tauc gap 22% low and 29% (27 cases). Over amorphous materials of all sorts, they were 1% high and 2% for 50 bond lengths, and 1% high and 13% for 53 coordination numbers. Between like materials the Tauc gap did no better than predicting no change. There were too few cases to judge dielectric constant κ. No formation energy or thermal conductivity was compared.", "properties": {"density": {"bar": "met", "least_change_taken_as_resolved": "10%"}, "Young's modulus": {"bar": "missed, with an error in a change of 20%, against a bar of 13% and 44% for predicting no change", "least_change_taken_as_resolved": "22%"}, "refractive index": {"bar": "missed, with an error in a change of 11%, against a bar of 3.5% and 22% for predicting no change", "least_change_taken_as_resolved": "13%"}, "mean bond length": {"bar": "missed, with an error in a change of 2.7% among films, against a bar of 2% and 22% for predicting no change", "least_change_taken_as_resolved": "4%"}, "mean coordination number": {"bar": "missed, with an error in a change of 13% (15% among films), against a bar of 10% and 69% for predicting no change", "least_change_taken_as_resolved": "17%"}}, "failed": {"Tauc gap, between like materials": "an error in a change of 29%, against a bar of 9% and 24% for predicting no change"}}, "atoms_in_the_cell": {"Ag": 13, "P": 9, "Se": 5, "Te": 73}, "density_g_per_cm3": 6.026, "youngs_modulus_gpa": 24.056, "mean_coordination": 3.06, "mean_bond_length_angstrom": 2.794, "formation_energy_ev_per_atom": 0.102, "bulk_modulus_gpa": 22.161, "shear_modulus_gpa": 9.118, "failures": [], "structure_from_the_learned_potential": {"cubic_cell_side_angstrom": 14.462, "positions_angstrom": {"Ag": [[10.778, 2.689, 1.049], [9.629, 1.313, 9.701], [0.104, 11.286, 10.161], [12.344, 9.187, 10.501], [2.404, 6.547, 12.612], [3.576, 0.544, 12.643], [6.501, 9.742, 7.423], [2.843, 1.38, 2.318], [11.205, 2.949, 6.352], [6.955, 0.714, 3.596], [8.068, 4.545, 13.002], [10.448, 10.364, 6.035], [7.057, 5.409, 2.738]], "P": [[10.732, 5.273, 0.987], [8.226, 12.555, 8.768], [5.661, 11.242, 10.946], [9.48, 4.431, 9.187], [9.139, 3.372, 11.056], [14.41, 8.494, 6.683], [5.088, 9.208, 10.326], [6.15, 11.785, 8.887], [11.068, 5.763, 3.124]], "Se": [[1.58, 10.168, 2.766], [9.508, 0.721, 2.539], [13.183, 5.036, 3.35], [8.718, 6.145, 0.556], [9.119, 1.52, 7.034]], "Te": [[8.19, 5.609, 5.671], [8.612, 6.8, 9.446], [11.829, 5.63, 6.659], [4.102, 4.166, 12.82], [3.31, 12.532, 11.117], [6.389, 0.521, 12.497], [12.22, 9.08, 7.757], [8.353, 9.511, 11.852], [10.496, 13.181, 0.546], [2.733, 9.39, 9.363], [13.66, 8.138, 4.323], [6.451, 4.456, 8.658], [0.119, 5.952, 6.822], [9.609, 3.87, 3.904], [3.657, 3.714, 7.454], [11.603, 13.224, 7.779], [6.384, 1.097, 9.778], [0.44, 13.828, 14.001], [13.227, 13.589, 1.863], [7.279, 11.912, 14.038], [0.693, 14.043, 10.391], [12.432, 10.568, 3.857], [3.25, 8.572, 5.237], [2.054, 3.763, 3.637], [13.446, 2.854, 1.981], [6.67, 8.239, 3.2], [1.114, 2.8, 6.113], [3.342, 2.497, 10.308], [13.928, 10.712, 14.255], [6.178, 10.867, 4.888], [3.497, 13.474, 0.763], [1.75, 6.862, 0.864], [6.082, 12.936, 1.786], [0.655, 3.17, 10.365], [10.35, 7.546, 11.578], [9.137, 13.369, 11.074], [11.647, 12.11, 10.811], [6.109, 2.891, 1.961], [10.447, 9.681, 1.978], [12.3, 1.294, 8.588], [14.283, 4.661, 14.156], [13.05, 1.606, 4.732], [11.246, 10.877, 13.417], [11.114, 0.985, 13.256], [0.809, 14.101, 4.061], [8.999, 10.203, 8.532], [0.749, 5.968, 10.564], [0.196, 9.263, 11.99], [4.239, 5.037, 4.824], [4.266, 0.442, 4.53], [4.081, 5.183, 1.146], [3.03, 6.613, 8.697], [5.23, 7.433, 6.846], [7.218, 13.411, 5.81], [12.494, 6.861, 0.068], [8.006, 2.166, 0.058], [11.054, 14.012, 4.268], [1.722, 1.933, 14.266], [11.974, 4.878, 9.493], [11.319, 3.775, 12.186], [8.841, 11.704, 4.177], [4.737, 13.796, 8.304], [6.072, 5.755, 11.546], [3.229, 10.836, 13.603], [7.791, 9.171, 0.286], [2.904, 11.088, 6.457], [3.055, 12.275, 3.781], [3.569, 9.123, 1.593], [14.061, 11.765, 7.386], [1.165, 14.146, 7.627], [9.09, 8.018, 4.518], [6.961, 2.684, 6.414], [4.558, 8.352, 12.617]]}}, "structure_relaxed_by_dft": {"cubic_cell_side_angstrom": 14.642, "positions_angstrom": {"Ag": [[11.035, 2.785, 1.01], [9.323, 0.971, 9.431], [14.587, 11.979, 10.591], [12.417, 9.581, 10.578], [2.637, 6.708, 13.113], [2.946, 0.766, 12.308], [6.762, 9.681, 7.37], [3.048, 1.665, 2.328], [10.921, 2.911, 6.906], [7.229, 0.671, 3.39], [8.736, 4.504, 12.645], [10.878, 10.548, 6.126], [7.494, 5.083, 2.441]], "P": [[10.844, 5.251, 1.049], [8.291, 12.491, 8.84], [5.775, 11.371, 11.134], [10.022, 4.517, 8.876], [9.364, 3.287, 10.576], [0.135, 8.734, 6.871], [5.074, 9.313, 10.78], [6.228, 11.685, 8.99], [10.905, 5.999, 3.17]], "Se": [[1.48, 10.922, 2.363], [9.732, 0.933, 2.569], [13.057, 5.375, 3.51], [8.863, 5.885, 0.207], [8.833, 1.188, 6.692]], "Te": [[7.819, 5.772, 6.049], [9.081, 6.864, 8.961], [12.541, 5.404, 6.679], [4.358, 4.465, 12.706], [3.527, 12.603, 11.247], [5.8, 0.455, 12.437], [12.492, 9.086, 7.841], [8.445, 9.226, 12.03], [10.493, 13.51, 0.905], [2.85, 9.63, 9.594], [14.27, 8.415, 4.455], [6.717, 4.19, 9.264], [0.548, 6.217, 6.958], [9.569, 4.157, 4.245], [3.705, 3.922, 7.485], [11.931, 13.3, 7.454], [6.184, 1.273, 9.618], [0.462, 14.12, 14.351], [13.361, 13.88, 2.015], [7.511, 11.604, 14.397], [0.41, 0.025, 11.118], [12.636, 10.634, 3.97], [3.889, 7.719, 5.254], [1.945, 4.039, 3.715], [13.547, 3.04, 2.335], [6.836, 7.88, 2.88], [1.573, 2.607, 6.15], [3.008, 2.463, 9.866], [13.972, 10.885, 14.473], [5.709, 10.931, 5.092], [3.947, 13.979, 0.897], [1.712, 6.853, 1.14], [6.395, 12.935, 1.871], [0.472, 3.697, 10.292], [10.556, 7.553, 11.368], [9.041, 13.309, 11.153], [11.608, 12.223, 11.279], [6.257, 2.779, 1.41], [10.712, 9.605, 2.115], [12.124, 1.03, 8.835], [14.401, 4.515, 14.482], [13.062, 1.817, 5.067], [11.218, 10.931, 14.017], [11.121, 1.021, 13.494], [0.7, 14.599, 4.178], [9.264, 10.245, 8.453], [0.679, 6.402, 11.163], [0.143, 9.707, 12.044], [4.479, 5.116, 4.276], [4.665, 0.857, 4.406], [4.368, 5.05, 0.797], [2.914, 6.886, 9.318], [5.461, 7.238, 7.554], [7.26, 13.285, 5.756], [12.545, 6.729, 0.005], [7.874, 1.868, 13.911], [11.188, 14.411, 4.553], [1.718, 2.031, 14.572], [12.352, 5.277, 9.524], [11.39, 3.561, 12.085], [9.101, 11.77, 4.301], [4.662, 13.568, 8.443], [6.528, 5.977, 11.786], [3.266, 11.31, 13.826], [8.089, 8.761, 0.351], [3.147, 11.183, 6.115], [2.936, 12.714, 3.586], [3.258, 9.045, 2.116], [14.584, 12.24, 7.78], [1.226, 0.053, 8.339], [8.513, 8.268, 5.055], [6.565, 2.46, 6.78], [4.488, 8.83, 13.161]]}}, "run_times": ["melt and quench on the learned potential PET-MAD-S 1.6 (with VASP's single points, to correct its pressure), 6 runs (100 atoms): 3,530 to 5,044 s each on 4 vCPUs (AMD EPYC, Intel Xeon).", "r²SCAN+rVV10 relaxation in VASP, 6 runs (100 atoms): 1,788 to 3,728 s each on 16 vCPUs (AMD EPYC).", "a step, with no result, 4 runs: 69 to 195 s each on 16 vCPUs (AMD EPYC, Intel Xeon).", "r²SCAN+rVV10 elastic constants in VASP, 5 runs (100 atoms): 1,131 to 2,016 s each on 16 vCPUs (AMD EPYC, Intel Xeon).", "HSE06 levels in VASP, 4 runs (100 atoms): 288 to 446 s each on 16 vCPUs (AMD EPYC, Intel Xeon).", "r²SCAN optical spectrum in VASP, 4 runs (100 atoms): 709 to 988 s each on 16 vCPUs (AMD EPYC, Intel Xeon).", "r²SCAN+rVV10 elastic constants in VASP, with no result: 276 s on 16 vCPUs (Intel Xeon)."]}